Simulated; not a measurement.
{"formula": "ErPt2", "space_group": "Fd-3m", "property": "relaxed structure and ground state", "method": {"name": "LDA", "program": "our DFT code", "in_general": "The crystal is relaxed with density functional theory in our DFT code, a plane-wave PAW code, using LDA, the local density approximation, with spin. DFT starts from a learned potential's guess (PET-MAD or PET-OMat) where that lies near the starting structure, and from the starting structure too where the guess goes far. A few collinear magnetic orders are tried wherever a moment survives, and the relaxation keeps the starting symmetry unless such an order lowers it. All this is at 0 K, for perfectly ordered crystals, without zero-point energy, spin–orbit coupling, a Hubbard U or long-range dispersion forces.", "caveats": ["Holding 4f in the core can leave false steps in formation energy against La and Lu, which keep it in the valence. We haven't measured them in LDA. A frozen 4f shell overstates the lanthanides' contraction. In our r²SCAN tests against measured cells, insulators' volumes were typically 2% too large with Pr or Nd and 1 to 2% too small with Dy to Tm, against 0.5% too large with Y, La or Lu.", "Its PAW files were made for PBE, and in tests two programs' LDA formation energies typically differed by 0.01 eV per atom, and by 0.02 in oxides.", "Our PAW files hold the 4f electrons of Er in the core, as those of a trivalent ion, so its 4f moments and levels are left out unless a method treats that shell by name."]}, "notes": ["Er is calculated as trivalent, with its 4f electrons held in the core, so their moment and levels are left out. Its PAW file is pslibrary's, regenerated by Quantum ESPRESSO 7.5's atomic code with an added f projector that was set by agreement with VASP.", "Holding 4f in the core can leave false steps in formation energy against La and Lu, which keep it in the valence. We haven't measured them in LDA. A frozen 4f shell overstates the lanthanides' contraction. In our r²SCAN tests against measured cells, insulators' volumes were typically 2% too large with Pr or Nd and 1 to 2% too small with Dy to Tm, against 0.5% too large with Y, La or Lu."], "structure": {"origin_choice": 2, "cell": {"a": 7.496}, "sites": [["Er", "8a", 0.125, 0.125, 0.125], ["Pt", "16d", 0.5, 0.5, 0.5]], "relaxed_in": "LDA", "starting_structure": "a measured one from the Crystallography Open Database", "before_relaxation": {"space_group": "Fd-3m", "origin_choice": 2, "cell": {"a": 7.575}, "sites": [["Er", "8a", 0.125, 0.125, 0.125], ["Pt", "16d", 0.5, 0.5, 0.5]]}}, "values": {"volume_Å3_per_atom": 17.55, "density_g_per_cm3": 17.58, "formation_energy_eV_per_atom": -1.146, "band_gap_eV": 0.0, "magnetic_order_without_4f_moments": "none"}, "measured": ["Measured at an unlisted temperature: a = 7.575 Å (Transactions of the Metallurgical Society of AIME 236, 1509, 1966; COD 1524291). The relaxed volume is 3.1% smaller."], "notes_on_the_results": {"notes": ["Relaxed ErPt₂: space group Fd-3m, 6 atoms in the primitive cell, 17.55 Å³ per atom, 17.58 g/cm³", "Neighbours: Er has 12 Pt at 3.11 Å and 4 Er at 3.25 Å. Pt has 6 Pt at 2.65 Å and 6 Er at 3.11 Å [icosahedron].", "Formation energy: −1.146 eV per atom, from hcp Er (space group P6_3/mmc) and fcc Pt (space group Fm-3m).", "Magnetism: no moments. No lower state came from starting with parallel spins. Er's 4f moment is left out, since its 4f electrons are held in the core.", "Band gap (LDA): none, so it is a metal. The density of states at the Fermi level, averaged over about 0.1 eV, is 0.57 per eV per atom."]}, "run_times": {"this_calculation": ["Our DFT code, LDA single point, 5 runs (6 atoms): from 3 s (5×5×5 k-mesh, spin-polarised) to 6 s (7×7×7 k-mesh, spin-polarised, light settings) on 4 vCPUs (Intel Xeon), summing to 22 s.", "Our DFT code, LDA relaxation (6 atoms, 7×7×7 k-mesh, 4 steps): 8 s on 4 vCPUs (Intel Xeon).", "Our DFT code, LDA single point with band energies (6 atoms, 432 k-points, bands at 83 k-points): 7 s on 4 vCPUs (Intel Xeon).", "Together these used 2.5 vCPU-minutes."]}}